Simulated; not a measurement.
{"formula": "Sr4CaNb3O12", "space_group": "Im-3m", "property": "relaxed structure and formation energy", "method": {"name": "r²SCAN", "program": "dft", "known_error": "On oxides and halides in our tests, it missed measured formation enthalpies by 0.07 eV per atom and volumes by 1% on average. Its competing phases and elements may have used any of our builds. Put on one zero, their energies agreed within 0.13 meV per atom in nine of ten, but about one magnetic run in fifty ended in another state."}, "notes": ["A learned potential took the relaxation's first steps, and DFT finished it. No distortion of lower symmetry was looked for, except any that an order of spins or orbitals brings, so the crystal may be unstable against one.", "The hull is built from a list of measured and predicted phases of these elements, in the same method. Most of those were relaxed by a learned potential and then loosely by DFT, which in a few left the potential's cell as it was.", "In our tests the cohesive energies of 22 transition metals missed by 0.4 eV per atom on average, and a compound carries its elements' errors in proportion.", "The states at the Fermi level are averaged over about 0.1 eV.", "A label such as O1 counts that element's sites, in the structure's order.", "The formation energy is relative to fcc Sr (ferromagnetic in r²SCAN, unlike the real metal; the moments lower that metal by about 8 meV per Sr atom), fcc Ca, bcc Nb and O₂ molecules.", "Our list of phases has no other structure of this formula, so none was compared."], "caution": "Some of these results are doubtful; see the notes after them.", "values": {"formation_energy_eV_per_atom": -3.128, "energy_above_hull_meV_per_atom": 75, "cohesive_energy_eV_per_atom": 6.26, "band_gap_eV": 0.0, "states_at_fermi_level_per_eV_per_atom": 0.28, "unenhanced_sommerfeld_coefficient_mJ_per_K2_per_mol_of_atoms": 0.66, "density_g_per_cm3": 5.2, "volume_Å3_per_atom": 13.74, "magnetic_order": "none", "kind_of_order_is_decided_in_this_method": false, "list_of_orders": [{"order": "parallel spins", "energy_meV_per_magnetic_atom": -2.4}, {"order": "no moments", "energy_meV_per_magnetic_atom": 0}], "dimensions_of_bonding": 3, "is_polar": false, "nearest_neighbours_Å": {"Nb–O": 1.91, "Ca–O": 2.18, "Sr–O": 2.9}, "neighbours": {"Sr": "12 O at 2.90 Å [SrO₁₂ cuboctahedron]", "Ca": "6 O at 2.18 Å [CaO₆ octahedron]", "Nb": "6 O (2 at 1.91 and 4 at 2.05 Å) [NbO₆ octahedron]", "O1": "2 Nb at 2.05 Å (180° apart) and 4 Sr at 2.90 Å", "O2": "1 Nb at 1.91 Å, 1 Ca at 2.18 Å and 4 Sr at 2.90 Å"}, "shortest_distances_of_other_pairs_Å": {"Sr–Ca": 3.55, "Sr–Nb": 3.55}, "lowest_mixture_of_other_formulas": [{"formula": "Sr3CaNb2O9", "space_group": "P2_1/c", "share_of_atoms": 0.75, "formation_energy_eV_per_atom": -3.239, "structure_is_by_analogy": true}, {"formula": "SrNbO3", "space_group": "Pnma", "share_of_atoms": 0.25, "formation_energy_eV_per_atom": -3.095, "structure_is_from": "the Materials Project"}], "energy_above_that_mixture_meV_per_atom": 75}, "structure": {"cell": {"a": 8.192}, "sites": [["Sr", "8c", 0.25, 0.25, 0.25], ["Ca", "2a", 0, 0, 0], ["Nb", "6b", 0, 0.5, 0.5], ["O", "12d", 0.25, 0, 0.5], ["O", "12e", 0.2663, 0, 0]], "relaxed_in": "r²SCAN", "before_relaxation": {"source": "a calculated one from the Alexandria database", "space_group": "Im-3m", "cell": {"a": 8.297}, "sites": [["Sr", "8c", 0.25, 0.25, 0.25], ["Ca", "2a", 0, 0, 0], ["Nb", "6b", 0, 0.5, 0.5], ["O", "12d", 0.25, 0, 0.5], ["O", "12e", 0.2654, 0, 0]]}}, "notes_on_the_results": {"notes": ["Through its 12 O, Sr shares faces with 6 Sr, 2 Ca and 6 Nb, and corners with 12 Sr. Through its 6 O, Ca shares faces with 8 Sr, and corners with 6 Nb. Through its 6 O, Nb shares faces with 8 Sr, and corners with 2 Ca and 4 Nb (Nb–O–Nb 180°).", "The magnetic order is undecided, since the lowest states are too close to rank with confidence. One of them has a net moment of 0.7 μB per formula unit, and the values are for another.", "This is the lowest state found from five collinear starts. The list's distances and energies, per Nb, are from rougher runs with fewer k-points, on the structure relaxed from parallel spins. With the full k-points, and relaxed only where that promised a gain, this state lies 0.1 meV per Nb below parallel spins.", "Its Fermi level lies about 0.3 eV above a gap of about 3.2 eV, with 1 electron between them for every 20 atoms. A functional without exact exchange, or a high symmetry, can spread out a carrier that the real crystal traps."]}, "run_times": {"relaxation_and_ground_state": ["The learned potential PET-MAD, first guess at the structure, which DFT may not use (20 atoms): 13 s on 4 vCPUs (AMD EPYC).", "r²SCAN single point, 7 runs: from 7 s (20 atoms, 4×4×4 k-mesh, light settings) to 24 s (40 atoms, 32 k-points, spin-polarised, light settings) on 4 vCPUs (AMD EPYC), summing to 89 s.", "r²SCAN single point, 2 runs (spin-polarised): 8 s (40 atoms, 32 k-points, light settings) and 13 s (20 atoms, 7×7×7 k-mesh) on 16 vCPUs (AMD EPYC).", "r²SCAN relaxation (20 atoms, 6×6×6 k-mesh, 4 steps): 8 s on 16 vCPUs (AMD EPYC).", "r²SCAN single point with band energies (20 atoms, 6×6×6 k-mesh, bands at 50 k-points): 14 s on 16 vCPUs (AMD EPYC).", "Together these used 18 vCPU-minutes."]}}